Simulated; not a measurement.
{"formula": "NiScTeO6", "space_group": "P4_2nm", "property": "effective masses", "method": {"name": "r²SCAN+U without spin–orbit coupling or phonons, as the bare bands' conductivity masses, averaged over each edge's carriers at 300 K", "program": "The DFT code and BoltzTraP2 26.3.1"}, "notes": ["A carrier's mass is the harmonic mean over directions.", "The distance to the next band is the least at one k-point, among the states within 0.1 eV of the edge.", "The masses are averaged over magnetic domains.", "The moments are held in their order, which a real crystal may have lost at 300 K. Another order, even of nearly the same energy, can halve or double a heavy mass.", "These masses can depend strongly on the U, and with the same U two codes differed by a quarter in one of our tests. Real carriers in such a crystal may hop as small polarons, which are left out.", "The remaining notes are on the crystal's structure and ground state.", "In our tests on oxides, the gap in r²SCAN with a U missed measured ones by 0.5 eV on average, and was about as often too wide as too narrow.", "r²SCAN+U can choose the wrong magnetic order, or give one to a crystal that really has none."], "caution": "Some of these results are doubtful; see the notes after them.", "structure": {"cell": {"a": 4.691, "c": 9.043}, "sites": [["Ni", "2a", 0, 0, 0], ["Sc", "2a", 0, 0, 0.3303], ["Te", "2a", 0, 0, 0.6648], ["O", "4c", 0.1815, 0.1815, 0.8337], ["O", "4c", 0.1949, 0.1949, 0.5119], ["O", "4c", 0.2046, 0.2046, 0.1621]], "relaxed_in": "r²SCAN+U (U = 2.4 eV on Ni)", "starting_structure": "a calculated one from the Alexandria database"}, "values": {"electron_mass_mₑ": 27, "electron_masses_by_direction_mₑ": {"in the ab plane": 24, "along c": 36}, "electron_density_of_states_mass_mₑ": 15, "effective_density_of_conduction_states_at_300_K_per_cm3": 1.5e+21, "distance_to_the_next_conduction_band_of_its_spin_eV": 0.0, "hole_mass_mₑ": 1.9, "hole_masses_by_direction_mₑ": {"in the ab plane": 1.8, "along c": 2.3}, "hole_density_of_states_mass_mₑ": 1.9, "effective_density_of_valence_states_at_300_K_per_cm3": 6.5e+19, "distance_to_the_next_valence_band_of_its_spin_eV": 0.23}, "ground_state": {"method": "r²SCAN+U", "program": "dft", "energy_above_hull_meV_per_atom": 93, "magnetic_order": "antiferromagnetic"}, "notes_on_the_results": {"notes": ["The gap of these bands, 0.39 eV, is well under HSE06's, 1.86, but HSE06 can overstate the gaps of such compounds, so either may be the nearer.", "The real crystal may be a metal, without these band edges.", "The magnetic cell is twice as large as the crystal's primitive cell. That folds the bands, so the next band can be the same one, brought from another wavevector.", "The remaining notes are on the crystal's structure and ground state.", "In its magnetic order, a distortion strains the crystal by up to 0.9% and shifts atoms by up to 0.05 Å, which is averaged out in the structure that is given.", "The ground state's band edges weren't searched for again with spin–orbit coupling, so its gap with that may be too wide."], "on_the_method": {"known_error": "We have no test on magnets or on bands as narrow as its electrons', whose masses depend strongly on the functional and the U, and whose real carriers often hop as small polarons."}}, "run_times": {"this_property": ["r²SCAN+U single point with band energies, 8 runs (36 atoms, 96 k-points, spin-polarised): from 73 s (bands at 12 k-points) to 4.0 min (bands at 205 k-points) on 16 vCPUs (AMD EPYC), summing to 23 min.", "BoltzTraP2, band interpolation and Boltzmann transport (36 atoms, 16 bands, 368 irreducible k-points): 15 s on 4 vCPUs (AMD EPYC).", "Together these used 6.2 vCPU-hours."]}}